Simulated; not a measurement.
{"film": "amorphous Ga–Zn oxide (Ga:Zn = 1:1)", "defect": "an oxygen vacancy", "method": "Plane-wave PAW DFT in VASP 6.6.1, with the potentials In_d, Ga_d_GW, Zn, O and H, at 450 eV, in a periodic amorphous cell of about 72 metal atoms, made self-consistent at the one k-point (¼, ¼, ¼). Each run begins with a rough one in PBEsol, which in a charged cell gives a BRMIX warning, as it starts from neutral atoms. Every run is a single point at a structure that r²SCAN relaxed in our DFT code, in a cell that a learned potential had quenched. A defect's structure is a minimum from a search about one site. It needn't be the lowest there, nor its charge the stable one. The cell has one defect for about 100 O, and a uniform background cancels any charge. Its O are matched to the perfect film's by the least movement, which also names any vacant site, and a distance from the defect is from the nearest of that site and its H. r²SCAN and LAK are meta-GGAs, and HSE06 is a screened hybrid. A shift is a core electron's binding energy, as XPS sees it, less its element's mean in the perfect cell. An initial-state shift has no hole, and is that of the depth of r²SCAN's 1s level, for the metals too. A shift with the hole comes from the cost in total energy of taking an electron from one atom's O 1s, In 3d, Ga 2p or Zn 2p shell and out of the cell, while the valence electrons relax, without spin, and the atoms and the other core electrons are held. That cost less the 1s level's depth is set against its mean over eight O, or two atoms of that metal, drawn at random from the perfect cell, and the difference is added to the initial-state shift. A defect's cell is aligned with the perfect one on the levels of the half of the atoms that lie furthest from the defect. The atoms described are any hydroxyl's O, the nearest metal to any H on metal and, where electrons are trapped, the nearby metal or pair of metals whose spheres gain most s electrons in r²SCAN. Beside an H, those must also match the metals that hold the electrons in our DFT code. If that leaves no O or no metal, the most changed one is added, which is that within 4 Å whose 1s level the defect moves most, up or down. In, Ga and Zn count as bonded to O within 2.65, 2.35 and 2.5 Å, and to H within 2.45, 2.2 and 2.25, and H to O within 1.3.", "film's_making": "The film is modelled by 8 cubic, periodic and stoichiometric cells of 162 atoms, with no surface and no hydrogen of their own. A learned potential cooled each from a melt, at 10 K/ps from 1,900 to 700 K, at no pressure. r²SCAN relaxed the cells to zero pressure, though a cube keeps a shear stress of about 1 GPa, and aged them: it put a vacancy (neutral, and +2) or a proton at each O, or a hydride beside each metal atom, relaxed, undid that and relaxed again, and kept any form that was over 0.04 eV lower with no O–O or metal–metal bond. A wider search can still find lower ones. A sputtered or ALD film isn't made so, and its structure may differ.", "known_errors": "An initial-state shift can have the wrong sign beside a defect: in our first 450 or so defects, r²SCAN's hole added 0.4 to 1.0 eV at a hydroxyl, and took 0.3 to 1.0 eV from a metal with trapped electrons, 0.2 ± 0.1 from a hydride's metal and 0.1 ± 0.2 from an O beside a vacancy. Beside a charged defect that was alone, with no free carriers, the shifts would be roughly 0.2 eV higher for each positive charge and lower for each negative one, which can be 100% of them, and that isn't added. The few drawn atoms leave the zero of the shifts with a hole unsure by about 0.04 eV, or 8% of a shift of 0.5 eV. In five defects' cells, a cutoff of 600 eV or four k-points moved r²SCAN's shifts by at most 0.01 eV, or 2% of their mean size. Between gases, such shifts were within about 5% of those of PySCF with all electrons, though each metal had only two or three gases. No larger cell was tried, and no second code has repeated a film.", "lab_check": "Against hydroxyls' measured O 1s shifts in eight crystalline hydroxides and oxyhydroxides, r²SCAN's were 14% (0.16 eV) off on average, mostly too small, which passes our bar of 25%. LAK's and HSE06's were 12% off. In amorphous InGaZnO₄, ZnGa₂O₄ and ZnAl₂O₄, seven separations of O 1s from a metal's line, less the same in that metal's own oxide, were 92% (0.23 eV) off in r²SCAN, which misses that bar, though the sources themselves scatter by 0.1 to 0.3 eV. The shifts of metal–metal bonds in GaSe and InSe had the right sign and were 33% too small, but are too few for a test. No shift at a vacancy or a hydride was checked.", "series": "XPS shifts: oxygen vacancies in amorphous Ga–Zn oxide (Ga:Zn = 1:1)", "cell": {"name": "cell 1, site 110", "atoms_with_no_defect": "Ga36 Zn36 O90", "side_Å": 12.61, "film's_density_g/cm³": 5.17}, "charge": "+2", "metals_about_the_vacant_site_in_the_perfect_film": "GaZn3", "atoms_within_4_Å_of_the_defect_or_described_below,_by_their_numbers_in_this_cell,_xyz_in_Å": "the vacant site: 0.00 0.00 0.00; Zn 57: -0.06 1.10 1.70; O 73: -1.82 1.19 0.68; Zn 52: 1.80 -0.68 -1.34; Zn 40: -1.38 -1.82 -0.92; O 149: 0.80 -2.29 -1.18; O 75: 0.38 2.75 0.50; O 136: -2.23 -1.60 0.84; O 155: 0.95 -0.02 -2.90; O 94: 0.19 -2.65 1.66; O 97: -0.61 -0.10 3.08; Ga 12: -1.46 2.79 -0.09; O 127: -1.92 -0.79 -2.41; Ga 10: -3.18 -0.03 0.60; O 92: -0.97 2.54 -1.83; Ga 16: -1.24 -1.80 2.48; O 123: 3.33 -0.17 -0.51; O 80: 1.71 1.67 2.55; Zn 51: 0.96 3.19 -1.47; Ga 28: 0.39 -3.69 0.07; Ga 32: -0.57 -0.86 -3.63", "about_this_form": ["The film doesn't go back once this defect is undone, so its changes include a lasting rearrangement."], "atoms": [{"line": "O 1s of atom 73", "is": "the most changed O within 4 Å", "neighbours_(and_how_many_O_each_metal_has)": "Ga at 1.81 Å (4 O), Ga at 1.83 Å (4 O), Zn at 2.04 Å (4 O)", "from_the_defect_Å": 2.28, "in_the_perfect_film": "Ga at 1.78 Å (4 O), Ga at 1.78 Å (4 O)", "moved_from_there_Å": 0.8, "initial-state_shift_in_r²SCAN_eV": 0.61, "of_which_the_change_from_the_perfect_film_eV": 1.17, "shift_with_the_hole_eV": {"r²SCAN": 0.71, "LAK": 0.74, "HSE06": 0.77}}, {"line": "Zn 2p of atom 52", "is": "the most changed metal within 4 Å", "neighbours": "O at 1.81, 1.90 and 1.90 Å; nearest metal Zn at 2.92 Å", "from_the_defect_Å": 2.35, "in_the_perfect_film": "O at 1.87, 1.95, 1.96 and 1.97 Å; nearest metal Zn at 3.02 Å", "moved_from_there_Å": 0.41, "initial-state_shift_in_r²SCAN_eV": 1.03, "of_which_the_change_from_the_perfect_film_eV": 1.36, "shift_with_the_hole_eV": {"r²SCAN": 0.83, "LAK": 0.82, "HSE06": 0.89}}], "other_atoms_within_4_Å": {"columns": "the atom (and its neighbours), its distance from the defect in Å, its initial-state shift in r²SCAN, and the change in that from the perfect film, in eV", "rows": ["Zn 57 (4 O) 2.03 1.15 0.82", "Zn 40 (4 O) 2.47 0.94 0.56", "O 149 (Ga2Zn2, was Ga2Zn) 2.69 0.77 0.87", "O 75 (Ga2Zn2, was Ga2Zn) 2.82 0.84 1.01", "O 136 (Ga2Zn2) 2.87 0.47 0.33", "O 155 (Ga2Zn) 3.05 0.57 0.42", "O 94 (Ga2Zn) 3.13 -0.01 0.27", "O 97 (GaZn3) 3.15 0.56 0.48", "Ga 12 (4 O) 3.15 1.11 1.32", "O 127 (Ga2Zn) 3.18 0.51 0.20", "Ga 10 (4 O) 3.24 0.32 0.57", "O 92 (Ga2Zn) 3.27 0.52 0.50", "Ga 16 (4 O) 3.31 -0.08 0.23", "O 123 (Zn3) 3.37 0.18 0.59", "O 80 (GaZn3) 3.50 0.88 0.42", "Zn 51 (4 O, was 5 O) 3.64 0.91 0.69", "Ga 28 (4 O, was 5 O) 3.71 0.33 0.23", "Ga 32 (4 O) 3.77 0.31 0.07"]}, "initial-state_shifts_in_r²SCAN_of_the_cell's_89_O": {"mean_change_from_the_perfect_film_of_the_11_within_4_Å_eV": 0.57, "greatest_eV": {"here": 1.95, "at_the_same_sites_in_the_perfect_film": 0.8}, "number_over_+0.8_eV": {"here": 4, "at_the_same_sites_in_the_perfect_film": 1}}, "rough_addition_to_the_shifts_beside_the_defect_if_it_were_alone,_with_no_background_or_free_carriers,_as_a_point_charge_in_the_film's_calculated_static_permittivity_eV": 0.49, "mean_seconds_for_one_hole_on_16_vCPUs,_with_the_last_two_starting_from_r²SCAN's_orbitals": {"the start in PBEsol": 248, "r²SCAN": 293, "LAK": 370, "HSE06": 2774}, "run_times": ["r²SCAN ground state, with core levels and field gradients, in VASP, 2 runs (161 to 162 atoms): 459 to 800 s each on 16 vCPUs (AMD EPYC, Intel Xeon).", "single points with a core hole in r²SCAN, then LAK, then HSE06, in VASP, 2 runs (161 atoms): 3,077 to 4,296 s each on 16 vCPUs (AMD EPYC, Intel Xeon).", "LAK ground state, with core levels and field gradients, in VASP (161 atoms): 559 s on 16 vCPUs (AMD EPYC).", "HSE06 ground state, with core levels and field gradients, in VASP (161 atoms): 3,909 s on 16 vCPUs (AMD EPYC)."]}